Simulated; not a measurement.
{"formula": "BaHg", "space_group": "Pm-3m", "property": "surface energy and work function", "of": {"face": "(1 1 1)", "termination": "half a plane of Hg, with Ba at 1.20 Å beneath it as cut"}, "method": {"name": "r²SCAN on a slab", "program": "dft", "known_error": "In our r²SCAN tests, work functions were 0.2 eV too low on average and up to 0.7 (37 faces of 16 crystals), and five elements' mean surface energies within 21% of measurement; compounds' are untested."}, "notes": ["The surface stress is rough: in our test on one face of a metal, it went from 0.8 to 1.9 N/m with the mesh and the thickness.", "The cut leaves half of one plane on each side, and a face that ends in a whole plane can have very different values.", "The cut breaks 20.0 Ba–Hg (3.61 Å) and 10.0 Ba–Ba (4.16 Å) bonds per nm², for the two new faces together.", "The slab is bare and stoichiometric. A learned potential (PET-OMat) chose its cut and starting positions, from which r²SCAN relaxed it. A reconstruction may have been missed, and no other thickness was tried.", "The values leave out spin–orbit coupling."], "values": {"surface_energy_J_per_m2": 0.51, "work_function_eV": 2.5, "tensile_surface_stress_averaged_over_directions_N_per_m": 0.6, "outer_atoms_move_out_from_slab_middle_A": {"Hg": -0.42}}, "structure": {"cell": {"a": 4.165}, "sites": [["Ba", "1a", 0, 0, 0], ["Hg", "1b", 0.5, 0.5, 0.5]], "relaxed_in": "r²SCAN", "starting_structure": "a calculated one from the Materials Project", "slab": {"atoms": 24, "thickness_A": 14.4, "surface_cell": {"a": 5.89, "b": 10.2, "gamma": 90.0}}}, "ground_state": {"method": "r²SCAN", "program": "dft", "energy_above_hull_meV_per_atom": 0, "magnetic_order": "none"}, "notes_on_the_results": {"notes": ["Another cut of this face gives 0.52 J/m², as the mean of its two sides."]}, "run_times": {"this_property": ["The learned potential PET-OMat, first guess at the structure, which DFT may not use (2 atoms): 10 s on 4 vCPUs (Intel Xeon).", "The learned potential PET-OMat, screening and relaxations of candidate slabs, 3 runs (at most 112 atoms): from 13 s (1 face) to 49 s (8 faces) on 16 vCPUs (AMD EPYC), summing to 85 s.", "r²SCAN relaxation in a fixed cell (10 atoms, 63 k-points, cell with vacuum, 4 steps): 32 s on 4 vCPUs (Intel Xeon 6975P-C).", "r²SCAN relaxation in a fixed cell, 4 runs (cell with vacuum): from 19 s (8 atoms, 81 k-points, 3 steps) to 94 s (24 atoms, 28 k-points, 5 steps) on 16 vCPUs, summing to 2.6 min.", "r²SCAN single point, 8 runs: from 17 s (2 atoms, 2,704 k-points) to 98 s (4 atoms, 1,620 k-points) on 4 vCPUs, summing to 6.0 min.", "r²SCAN single point, 2 runs (cell with vacuum): 26 s (16 atoms, 91 k-points) and 62 s (24 atoms, 60 k-points) on 16 vCPUs (Intel Xeon).", "Together these used 1.9 vCPU-hours.", "These runs were for 5 cuts of its faces together."]}}